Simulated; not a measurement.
{"formula": "Na2YHgF8", "space_group": "P-1", "property": "Bader charges", "method": {"name": "r²SCAN, with Bader's analysis of the density", "program": "our DFT code", "known_error": "In our tests on over 100 crystals, our DFT code's and VASP's mean charges of an element differed by 0.01 e in the median, and by about 0.3 e at most, in perchlorates, where our DFT code's match a calculation with all the electrons."}, "notes": ["Sites are numbered by element in the order of the structure's list, and are given only where an element's atoms differ by 0.05 e or more.", "A Bader charge is not an oxidation state: in a salt it's usually smaller, and in an alloy it also counts how the atoms share the space.", "Our own script averages the atoms' charges, and gives any maximum of the density on a bond between two like atoms of a non-metal or metalloid to those atoms.", "The values leave out spin–orbit coupling.", "The remaining notes are on the crystal's structure and ground state.", "r²SCAN can choose the wrong magnetic order, or give one to a crystal that really has none."], "caution": "The crystal's structure or ground state is in some doubt; see the notes after the results.", "values": {"mean_charges_e": {"Na": 0.91, "Y": 2.41, "Hg": 1.62, "F": -0.73}, "charges_of_unlike_sites_e": {"F1": -0.82, "F2": -0.66, "F3": -0.62, "F4": -0.83}, "mean_basin_volumes_Å3": {"Na": 8.0, "Y": 12.0, "Hg": 15.7, "F": 14.4}}, "structure": {"cell": {"a": 3.815, "b": 5.432, "c": 7.742, "alpha": 86.8, "beta": 90.1, "gamma": 87.43}, "sites": [["Na", "2i", 0.4987, 0.503, 0.2469], ["Y", "1a", 0, 0, 0], ["Hg", "1b", 0, 0, 0.5], ["F", "2i", 0.0205, 0.2621, 0.7741], ["F", "2i", 0.0334, 0.2091, 0.2623], ["F", "2i", 0.4381, 0.7593, 0.4887], ["F", "2i", 0.4983, 0.7703, 0.9759]], "relaxed_in": "r²SCAN", "starting_structure": "a calculated one from the Alexandria database"}, "ground_state": {"method": "r²SCAN", "program": "our DFT code", "energy_above_hull_meV_per_atom": 47, "magnetic_order": "antiferromagnetic", "kind_of_order_is_decided_in_this_method": false}, "notes_on_the_results": {"notes": ["The remaining notes are on the crystal's structure and ground state.", "The magnetic order is undecided, since the lowest states are too close to rank with confidence.", "The gap depends on the order: in r²SCAN and on the same k-points, another state, with a net moment of 1.0 μB per formula unit, has a gap that is 0.10 eV narrower.", "At its size, the gap in r²SCAN is typically 20 to 40% too narrow, by our tests, and can be under half the real one."]}, "run_times": {"this_property": ["Our DFT code, r²SCAN single point with Bader charges (24 atoms, 120 k-points, spin-polarised): 44 s on 16 vCPUs (Intel Xeon)."]}}